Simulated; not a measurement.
{"formula": "V6O7F5", "space_group": "P1", "property": "magnetocrystalline anisotropy and orbital moments", "method": {"name": "r²SCAN with spin–orbit coupling, by second variation with a local stand-in for r²SCAN's exchange–correlation kernel in the spins' response", "program": "dft", "known_error": "On insulators with first-row d³ or high-spin d⁵ ions in our tests, it missed the measured anisotropy by up to 0.35 meV per magnetic atom."}, "notes": ["The finest k-mesh has 1,536 points, with 113 empty bands and a smearing of 0.1 eV.", "An element's sites are numbered as they come in the structure.", "The remaining notes are on the crystal's structure and ground state.", "In our tests on oxides, the gap in r²SCAN with a U missed measured ones by 0.5 eV on average, and was about as often too wide as too narrow.", "r²SCAN+U can choose the wrong magnetic order, or give one to a crystal that really has none."], "caution": "Some of these results are doubtful; see the notes after them.", "values": {"anisotropy_constant_MJ_per_m3": null}, "structure": {"cell": {"a": 4.614, "b": 5.535, "c": 7.618, "alpha": 86.2, "beta": 88.44, "gamma": 87.89}, "sites": [["V", "1a", 0, 0, 0], ["V", "1a", 0.0038, 0.6653, 0.3478], ["V", "1a", 0.495, 0.5061, 0.0131], ["V", "1a", 0.5327, 0.8396, 0.6882], ["V", "1a", 0.5538, 0.19, 0.3407], ["V", "1a", 0.9645, 0.3351, 0.6778], ["O", "1a", 0.3063, 0.4661, 0.243], ["O", "1a", 0.3099, 0.7999, 0.916], ["O", "1a", 0.6988, 0.8774, 0.4433], ["O", "1a", 0.7078, 0.5324, 0.7874], ["O", "1a", 0.7117, 0.2071, 0.1143], ["O", "1a", 0.8025, 0.3737, 0.444], ["O", "1a", 0.811, 0.0382, 0.7779], ["F", "1a", 0.2048, 0.6336, 0.5827], ["F", "1a", 0.2068, 0.2979, 0.9012], ["F", "1a", 0.2049, 0.9714, 0.2467], ["F", "1a", 0.3082, 0.1449, 0.5742], ["F", "1a", 0.8071, 0.7051, 0.1142]], "relaxed_in": "r²SCAN+U (U = 1 eV on V)", "starting_structure": "a calculated one from the Materials Project"}, "ground_state": {"method": "r²SCAN+U", "program": "dft", "energy_above_hull_meV_per_atom": 27, "magnetic_order": "ferromagnetic"}, "notes_on_the_results": {"notes": ["None of the figures below is given as a value, since r²SCAN loses the gap that the crystal has in its ground state.", "Spin–orbit coupling is added to the collinear state by second variation. In r²SCAN the spin moments within atomic spheres are V1 1.53, V2 1.58, V3 1.42, V4 1.50, V5 1.14, V6 1.41, O1 −0.08, O2 −0.08, O3 −0.08, O4 −0.10, O5 −0.08, O6 −0.09, O7 −0.08, F2 0.03 μB. This calculation leaves out the U, so its moments and gap differ from the ground state's. The net spin moment gives μ₀M = 0.66 T.", "The easiest direction comes out as [−0.27 −0.49 1]. Spins along [1 −0.99 −0.13] cost 0.0111 meV per magnetic atom more, and along [1 0.61 0.23], the hardest, 0.0453. The barrier between the first two is K = 0.055 MJ/m³, to within about 0.007 from the k-points and their smearing.", "Orbital moments within atomic spheres, in second variation, with the spins along [−0.27 −0.49 1] and then along [1 −0.99 −0.13], and positive where parallel to the atom's spin: V1 −0.027 and −0.033; V2 −0.025 and −0.038; V3 −0.037 and −0.034; V4 −0.035 and −0.021; V5 −0.029 and −0.025; V6 −0.027 and −0.034 μB."]}, "run_times": {"this_property": ["r²SCAN single point with force-theorem magnetic anisotropy, 3 runs (18 atoms, spin-polarised): from 87 s (80 k-points) to 12 min (192 k-points, 1,536-point k-mesh for the non-self-consistent bands) on 16 vCPUs (AMD EPYC), summing to 17 min.", "pymatgen, Ewald sums of magnetic dipoles: 1 s on 4 vCPUs (AMD EPYC).", "Together these used 4.6 vCPU-hours."]}}